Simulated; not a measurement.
{"formula": "Ba3Sr6Mg", "space_group": "P2_1/m", "property": "relaxed structure and formation energy", "method": {"name": "r²SCAN", "program": "dft", "known_error": "On alloys and other crystals with few anions or none in our tests, it missed measured formation enthalpies by 0.05 eV per atom and volumes by 1.5% on average. Its competing phases and elements may have used any of our builds. Put on one zero, their energies agreed within 0.13 meV per atom in nine of ten, but about one magnetic run in fifty ended in another state."}, "notes": ["The hull is built from a list of measured and predicted phases of these elements, in the same method. Most of those were relaxed by a learned potential and then loosely by DFT, which in a few left the potential's cell as it was.", "The states at the Fermi level are averaged over about 0.1 eV.", "A label such as Ba1 counts that element's sites, in the structure's order.", "The formation energy is relative to bcc Ba, fcc Sr (ferromagnetic in r²SCAN, unlike the real metal; the moments lower that metal by about 8 meV per Sr atom) and hcp Mg.", "Our list of phases has no other structure of this formula, so none was compared."], "caution": "Some of these results are doubtful; see the notes after them.", "values": {"formation_energy_eV_per_atom": 0.007, "energy_above_hull_meV_per_atom": 34, "cohesive_energy_eV_per_atom": 1.85, "band_gap_eV": 0.0, "states_at_fermi_level_per_eV_per_atom": 0.71, "unenhanced_sommerfeld_coefficient_mJ_per_K2_per_mol_of_atoms": 1.66, "density_g_per_cm3": 2.8, "volume_Å3_per_atom": 57.07, "magnetic_order": "antiferromagnetic", "kind_of_order_is_decided_in_this_method": true, "net_moment_μB_per_formula_unit": 0.0, "dimensions_of_bonding": 3, "is_polar": false, "nearest_neighbours_Å": {"Sr–Mg": 3.51, "Ba–Mg": 4.16, "Sr–Sr": 4.21, "Ba–Sr": 4.23}, "neighbours": {"Ba1": "1 Mg at 4.16 Å, 8 Sr at 4.42 to 4.66 Å and 4 Ba (2 at 4.45 and 2 at 4.77 Å)", "Ba2": "6 Sr at 4.23 to 4.58 Å and 6 Ba (2 at 4.31, 2 at 4.45 and 2 at 4.77 Å) [anticuboctahedron]", "Ba3": "8 Sr at 4.26 to 4.45 Å and 4 Ba (2 at 4.31 and 2 at 4.45 Å) [anticuboctahedron]", "Sr1": "5 Sr (1 at 4.27, 2 at 4.29 and 2 at 4.45 Å) and 6 Ba at 4.27 to 4.66 Å", "Sr2": "4 Ba (1 at 4.26, 2 at 4.35 and 1 at 4.49 Å) and 7 Sr at 4.27 to 4.45 Å", "Sr3": "1 Mg at 4.07 Å, 9 Sr at 4.21 to 4.67 Å and 3 Ba (1 at 4.41 and 2 at 4.58 Å)", "Sr4": "2 Mg at 3.51 Å (79° apart), 6 Sr (2 at 4.30, 2 at 4.37 and 2 at 4.45 Å) and 4 Ba (2 at 4.42 and 2 at 4.62 Å)", "Sr5": "2 Mg at 3.54 Å (78° apart), 8 Sr at 4.21 to 4.45 Å and 2 Ba at 4.35 Å", "Sr6": "2 Mg at 3.58 Å (77° apart), 3 Ba (1 at 4.23 and 2 at 4.42 Å) and 7 Sr at 4.24 to 4.45 Å", "Mg": "7 Sr (6 at 3.51 to 3.58 and 1 at 4.07 Å) and 1 Ba at 4.16 Å"}, "lowest_mixture_of_other_formulas": [{"formula": "BaSr17", "space_group": "C2/m", "share_of_atoms": 0.538, "formation_energy_eV_per_atom": -0.006, "structure_is_by_analogy": true}, {"formula": "Ba13Sr2", "space_group": "P-1", "share_of_atoms": 0.312, "formation_energy_eV_per_atom": -0.022, "structure_is_from": "Alexandria"}, {"formula": "SrMg2", "space_group": "P6_3/mmc", "share_of_atoms": 0.15, "formation_energy_eV_per_atom": -0.111, "structure_is_from": "the Materials Project"}], "energy_above_that_mixture_meV_per_atom": 34}, "structure": {"cell": {"a": 13.995, "b": 4.447, "c": 18.708, "beta": 101.36}, "sites": [["Ba", "2e", 0.0718, 0.25, 0.3046], ["Ba", "2e", 0.229, 0.25, 0.7877], ["Ba", "2e", 0.6078, 0.25, 0.345], ["Sr", "2e", 0.1221, 0.25, 0.5577], ["Sr", "2e", 0.3662, 0.25, 0.4523], ["Sr", "2e", 0.492, 0.25, 0.1083], ["Sr", "2e", 0.6612, 0.25, 0.7477], ["Sr", "2e", 0.7421, 0.25, 0.0095], ["Sr", "2e", 0.9978, 0.25, 0.9032], ["Mg", "2e", 0.2066, 0.25, 0.1251]], "relaxed_in": "r²SCAN", "before_relaxation": {"source": "a calculated one from the Alexandria database", "space_group": "P2_1/m", "cell": {"a": 13.703, "b": 4.337, "c": 18.929, "beta": 101.06}, "sites": [["Ba", "2e", 0.0761, 0.25, 0.3085], ["Ba", "2e", 0.2219, 0.25, 0.7861], ["Ba", "2e", 0.6084, 0.25, 0.3465], ["Sr", "2e", 0.1223, 0.25, 0.5567], ["Sr", "2e", 0.3661, 0.25, 0.4552], ["Sr", "2e", 0.4933, 0.25, 0.1116], ["Sr", "2e", 0.6588, 0.25, 0.7397], ["Sr", "2e", 0.7449, 0.25, 0.0125], ["Sr", "2e", 0.9913, 0.25, 0.9029], ["Mg", "2e", 0.2174, 0.25, 0.1275]]}}, "notes_on_the_results": {"notes": ["DFT reaches this structure both by itself and after a learned potential has taken the relaxation's first steps. No distortion of lower symmetry was looked for, except any that an order of spins or orbitals brings, so the crystal may be unstable against one.", "DFT often gives a metal weak moments that the real one lacks, so this one's may not be real."]}, "run_times": {"relaxation_and_ground_state": ["The learned potential PET-MAD, first guess at the structure, which DFT may not use (20 atoms): 14 s on 4 vCPUs (Intel Xeon).", "r²SCAN single point, 40 runs: from 10 s (20 atoms, 36 k-points, light settings) to 4.7 min (40 atoms, 20 k-points, spin-polarised, light settings) on 16 vCPUs, summing to 74 min.", "r²SCAN relaxation, 12 runs: from 35 s (20 atoms, 84 k-points, 2 steps) to 17 min (40 atoms, 48 k-points, spin-polarised, 6 steps) on 16 vCPUs, summing to 61 min.", "r²SCAN single point, 2 runs (spin-polarised, light settings): 7.8 min (20 atoms, 36 k-points) and 12 min (40 atoms, 24 k-points) on 16 vCPUs (Intel Xeon).", "r²SCAN single point with band energies (40 atoms, 48 k-points, bands at 44 k-points, spin-polarised): 6.6 min on 16 vCPUs (AMD EPYC).", "Together these used 43 vCPU-hours."]}}